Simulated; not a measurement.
{"formula": "VRuPt2", "space_group": "P4/mmm", "property": "magnetocrystalline anisotropy and orbital moments", "method": {"name": "r²SCAN with spin–orbit coupling, in the projected form, by second variation, summed by tetrahedra", "program": "dft", "known_error": "On 20 ferromagnetic metals in our tests, given their measured structures and orders, it had the measured easy direction for 16 and the anisotropy constant within a factor of two for 10, but another order can reverse its sign. r²SCAN has no unique form for spins that can tilt. On 60 random magnets with small cells, in the DFT code but with smearing, older PAW data and coarser k-meshes, the spin–orbit part in its multicollinear form, which we trust less, differed from the projected form's by a median of 21%, and had the other sign for 6. In the projected form, second variation came within 10% of self-consistent runs for 56 of the 58 of those that had both."}, "notes": ["In the calculated order, spins are opposed in all of the Ru–V pairs at 2.68 Å and in none of the Ru–Ru pairs at 3.79 Å. The real crystal's pattern can be another.", "With so heavy an element, second variation can be a third off a self-consistent result.", "The anisotropy is for 0 K, and includes the dipolar energy. We haven't tested the orbital moments against measurements.", "The remaining notes are on the crystal's structure and ground state.", "r²SCAN can give a metal moments that are too large, or that the real one lacks, and can choose the wrong order."], "values": {"anisotropy_constant_MJ_per_m3": -2.1, "anisotropy_energy_meV_per_magnetic_atom": -0.37, "easy_plane_at_right_angles_to": "c", "direction_is_clear_of_the_k_point_error": true, "spin_magnetisation_T": 0.09, "orbital_moments_μB": {"spins along c": {"V": -0.019, "Ru": 0.046, "Pt": 0.029}, "spins along a": {"V": 0.01, "Ru": 0.046, "Pt": 0.02}}}, "structure": {"cell": {"a": 3.794, "c": 3.955}, "sites": [["V", "1a", 0, 0, 0], ["Ru", "1c", 0.5, 0.5, 0], ["Pt", "2e", 0, 0.5, 0.5]], "relaxed_in": "r²SCAN", "starting_structure": "a calculated one from the Alexandria database"}, "ground_state": {"method": "r²SCAN", "program": "dft", "energy_above_hull_meV_per_atom": 28, "magnetic_order": "ferrimagnetic"}, "notes_on_the_results": {"notes": ["Spin–orbit coupling is added to the collinear state by second variation. In r²SCAN the spin moments within atomic spheres are V 1.16, Ru −0.60, Pt −0.09 μB. The magnetic atoms are taken to be those of V and Ru.", "The spins lie in the plane at right angles to c. Along c they cost 0.373 meV per magnetic atom more, so K = −2.10 MJ/m³, to within about 0.27 from the k-points and how they are summed.", "In meV per magnetic atom, the energy along a less that along c is made of −0.384 from spin–orbit coupling in second variation with smearing, +0.007 from removing the smearing and +0.004 from the dipolar fields between the atoms (without a sample's shape). Half the change in each element's spin–orbit energy is V +0.067, Ru −0.050, Pt −0.396. That splits what two elements cause together equally between them, and would add up to the first part if second order were exact.", "Orbital moments are means over a site's atoms, projected on orthogonalised (Löwdin) atomic orbitals, in second variation, and positive where parallel to the atom's spin.", "The anisotropy field 2|K|/M would be 58.8 T, but no field, magnetic hardness or energy product is given as a value where μ₀M is under 0.2 T.", "The dipolar part is summed over the spin density of the run without spin–orbit coupling. It leaves out each atom's field on itself, taking an atom to be all the points that lie nearest to it. With touching spheres as the atoms, it would be +0.005 meV per magnetic atom, in place of +0.004.", "In its projected form, r²SCAN sees the spin density only along the direction that is being tested, so a tilt of the spins away from that direction has no exchange field.", "The finest k-mesh has 18,522 points. The directions' energies are summed on it by tetrahedra, which have no smearing but converge more slowly with the k-mesh. The density, the spin and orbital moments and the elements' shares have a Gaussian smearing of 0.1 eV. The PAW data and the cutoff, of 627 eV, are the defaults of the DFT code."]}, "run_times": {"this_property": ["r²SCAN single point (4 atoms, 686 k-points, spin-polarised): 25 s on 4 vCPUs (Intel Xeon).", "NumPy and SciPy, dipolar sum over the spin density: 2 s on 4 vCPUs (Intel Xeon).", "r²SCAN single point with force-theorem magnetic anisotropy, continued from the converged state, 2 runs (4 atoms, 686 k-points, spin-polarised): 4.1 min (5,488-point k-mesh for the non-self-consistent bands) and 6.4 min (18,522-point k-mesh for the non-self-consistent bands) on 4 vCPUs (Intel Xeon).", "Together these used 44 vCPU-minutes."]}}